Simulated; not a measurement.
{"series": "A molecule parts over two of the surface's atoms (the etchant: HF; the proton's relay: HF; the cation's halogens: F; the atoms to which its halves are drawn: a cation and NH)", "what_changes": "the surface and its site", "about": "These values are gathered from the members' own records, and the series may have further members that aren't given here. A pair of members is compared in the methods that have both. The methods disagree on it if two put it in opposite orders, each by more than any stated margin, and it's otherwise too close to tell if one is within that margin. Signs are counted likewise. A percentage is null where the mean size is within the margin. Agreement between methods doesn't show that they're right.", "quantities": [{"quantity": "the barrier from the lowest earlier minimum on the surface to the saddle, in eV", "methods_and_checks": ["Plane-wave PAW DFT on slabs in VASP 6.6.1, with no zero-point terms. A learned potential proposed the structures, r²SCAN+rVV10 converged them, and any other method is a single point on those. This sort of step hasn't been checked against measurements. Where 17 saddles from the same search were set against experiments, mostly for small molecules on silicon and metals, r²SCAN+rVV10's energy from the gas was off by 0.38 eV on average (70% of their mean size), and too low in 16. These checks, and any counts of repeated searches, are from calculations in our DFT code, another code. The quickest 26 of 28 steps that were searched afresh in both codes had the same sort of outcome, though in one a search found only a part of the path. Their r²SCAN+rVV10 barriers and other energies differed by a mean 0.018 eV (under 2%), and by at most 0.05 eV but for two reaction energies (0.13 and 0.28 eV), whose searches probably found different products. The other 2 weren't compared. RPBE has no dispersion term, so can put a state that dispersion binds, as it does a large adsorbed molecule, far too high. The methods' agreement is therefore also counted without it."], "members": [{"member": "AlN(10-10), with one F on each top Al and one H on each top N; site 1, Al and NH", "r²SCAN+rVV10": 2.04, "HSE06-D3(BJ)": 2.27, "rev-vdW-DF2": 2.0, "RPBE": 2.39}, {"member": "GaN(10-10), with one F on each top Ga and one H on each top N; site 1, Ga and NH", "note": "Its own record lists a doubt. Its path starts after some of the surface's atoms have changed their bonds, whose barrier wasn't calculated.", "r²SCAN+rVV10": 2.15, "HSE06-D3(BJ)": 2.46, "rev-vdW-DF2": 2.16, "RPBE": 2.42}], "agreement": {"margin": 0.03, "all methods but RPBE": {"on_each_member's_sign": {"agree": 2, "disagree": 0}, "on_each_pair's_order": {"agree": 1, "disagree": 0}}, "all methods": {"on_each_member's_sign": {"agree": 2, "disagree": 0}, "on_each_pair's_order": {"agree": 0, "disagree": 0, "too_close_to_tell": 1}}, "HSE06-D3(BJ) against r²SCAN+rVV10": {"on_each_member's_sign": {"agree": 2, "disagree": 0}, "on_each_pair's_order": {"agree": 1, "disagree": 0}, "mean_difference": 0.27, "mean_absolute_difference_as_percent_of_the_mean_size": 12.9, "mean_absolute_difference_in_changes_between_members_as_percent_of_their_mean_size": 72.7}, "rev-vdW-DF2 against r²SCAN+rVV10": {"on_each_member's_sign": {"agree": 2, "disagree": 0}, "on_each_pair's_order": {"agree": 1, "disagree": 0}, "mean_difference": -0.015, "mean_absolute_difference_as_percent_of_the_mean_size": 1.2, "mean_absolute_difference_in_changes_between_members_as_percent_of_their_mean_size": 45.5}, "RPBE against r²SCAN+rVV10": {"on_each_member's_sign": {"agree": 2, "disagree": 0}, "on_each_pair's_order": {"agree": 0, "disagree": 0, "too_close_to_tell": 1}, "mean_difference": 0.31, "mean_absolute_difference_as_percent_of_the_mean_size": 14.8, "mean_absolute_difference_in_changes_between_members_as_percent_of_their_mean_size": 72.7}}}, {"quantity": "the largest rise on the whole way from the reactants to the products, any desorption included, in eV", "methods_and_checks": ["Plane-wave PAW DFT on slabs in VASP 6.6.1, with no zero-point terms. A learned potential proposed the structures, r²SCAN+rVV10 converged them, and any other method is a single point on those. This sort of step hasn't been checked against measurements. Where 17 saddles from the same search were set against experiments, mostly for small molecules on silicon and metals, r²SCAN+rVV10's energy from the gas was off by 0.38 eV on average (70% of their mean size), and too low in 16. These checks, and any counts of repeated searches, are from calculations in our DFT code, another code. The quickest 26 of 28 steps that were searched afresh in both codes had the same sort of outcome, though in one a search found only a part of the path. Their r²SCAN+rVV10 barriers and other energies differed by a mean 0.018 eV (under 2%), and by at most 0.05 eV but for two reaction energies (0.13 and 0.28 eV), whose searches probably found different products. The other 2 weren't compared. RPBE has no dispersion term, so can put a state that dispersion binds, as it does a large adsorbed molecule, far too high. The methods' agreement is therefore also counted without it."], "members": [{"member": "AlN(10-10), with one F on each top Al and one H on each top N; site 1, Al and NH", "note": "It includes the relay's own desorption. In r²SCAN+rVV10 its surface after the step lies 0.34 eV above the lowest product found, so a better way to the gas may need up to that much less.", "r²SCAN+rVV10": 2.3, "HSE06-D3(BJ)": 2.37, "rev-vdW-DF2": 2.19, "RPBE": 2.39}, {"member": "GaN(10-10), with one F on each top Ga and one H on each top N; site 1, Ga and NH", "note": "Its own record lists a doubt. Its path starts after some of the surface's atoms have changed their bonds, whose barrier wasn't calculated. It includes the relay's own desorption. In r²SCAN+rVV10 its surface after the step lies 0.49 eV above the lowest product found, so a better way to the gas may need up to that much less.", "r²SCAN+rVV10": 2.46, "HSE06-D3(BJ)": 2.63, "rev-vdW-DF2": 2.36, "RPBE": 2.42}], "agreement": {"margin": 0.03, "all methods but RPBE": {"on_each_member's_sign": {"agree": 2, "disagree": 0}, "on_each_pair's_order": {"agree": 1, "disagree": 0}}, "all methods": {"on_each_member's_sign": {"agree": 2, "disagree": 0}, "on_each_pair's_order": {"agree": 0, "disagree": 0, "too_close_to_tell": 1}}, "HSE06-D3(BJ) against r²SCAN+rVV10": {"on_each_member's_sign": {"agree": 2, "disagree": 0}, "on_each_pair's_order": {"agree": 1, "disagree": 0}, "mean_difference": 0.12, "mean_absolute_difference_as_percent_of_the_mean_size": 5.0, "mean_absolute_difference_in_changes_between_members_as_percent_of_their_mean_size": 62.5}, "rev-vdW-DF2 against r²SCAN+rVV10": {"on_each_member's_sign": {"agree": 2, "disagree": 0}, "on_each_pair's_order": {"agree": 1, "disagree": 0}, "mean_difference": -0.105, "mean_absolute_difference_as_percent_of_the_mean_size": 4.4, "mean_absolute_difference_in_changes_between_members_as_percent_of_their_mean_size": 6.2}, "RPBE against r²SCAN+rVV10": {"on_each_member's_sign": {"agree": 2, "disagree": 0}, "on_each_pair's_order": {"agree": 0, "disagree": 0, "too_close_to_tell": 1}, "mean_difference": 0.025, "mean_absolute_difference_as_percent_of_the_mean_size": 2.7, "mean_absolute_difference_in_changes_between_members_as_percent_of_their_mean_size": 81.3}}}, {"quantity": "the saddle's energy from the gas, in eV", "methods_and_checks": ["Plane-wave PAW DFT on slabs in VASP 6.6.1, with no zero-point terms. A learned potential proposed the structures, r²SCAN+rVV10 converged them, and any other method is a single point on those. This sort of step hasn't been checked against measurements. Where 17 saddles from the same search were set against experiments, mostly for small molecules on silicon and metals, r²SCAN+rVV10's energy from the gas was off by 0.38 eV on average (70% of their mean size), and too low in 16. These checks, and any counts of repeated searches, are from calculations in our DFT code, another code. The quickest 26 of 28 steps that were searched afresh in both codes had the same sort of outcome, though in one a search found only a part of the path. Their r²SCAN+rVV10 barriers and other energies differed by a mean 0.018 eV (under 2%), and by at most 0.05 eV but for two reaction energies (0.13 and 0.28 eV), whose searches probably found different products. The other 2 weren't compared. RPBE has no dispersion term, so can put a state that dispersion binds, as it does a large adsorbed molecule, far too high. The methods' agreement is therefore also counted without it."], "members": [{"member": "AlN(10-10), with one F on each top Al and one H on each top N; site 1, Al and NH", "r²SCAN+rVV10": 0.93, "HSE06-D3(BJ)": 1.35, "rev-vdW-DF2": 1.1, "RPBE": 2.12}, {"member": "GaN(10-10), with one F on each top Ga and one H on each top N; site 1, Ga and NH", "note": "Its own record lists a doubt. Its path starts after some of the surface's atoms have changed their bonds, whose barrier wasn't calculated.", "r²SCAN+rVV10": 0.9, "HSE06-D3(BJ)": 1.41, "rev-vdW-DF2": 1.15, "RPBE": 2.07}], "agreement": {"margin": 0.03, "all methods but RPBE": {"on_each_member's_sign": {"agree": 2, "disagree": 0}, "on_each_pair's_order": {"agree": 0, "disagree": 0, "too_close_to_tell": 1}}, "all methods": {"on_each_member's_sign": {"agree": 2, "disagree": 0}, "on_each_pair's_order": {"agree": 0, "disagree": 1}}, "HSE06-D3(BJ) against r²SCAN+rVV10": {"on_each_member's_sign": {"agree": 2, "disagree": 0}, "on_each_pair's_order": {"agree": 0, "disagree": 0, "too_close_to_tell": 1}, "mean_difference": 0.465, "mean_absolute_difference_as_percent_of_the_mean_size": 50.8, "mean_absolute_difference_in_changes_between_members_as_percent_of_their_mean_size": 300.0}, "rev-vdW-DF2 against r²SCAN+rVV10": {"on_each_member's_sign": {"agree": 2, "disagree": 0}, "on_each_pair's_order": {"agree": 0, "disagree": 0, "too_close_to_tell": 1}, "mean_difference": 0.21, "mean_absolute_difference_as_percent_of_the_mean_size": 23.0, "mean_absolute_difference_in_changes_between_members_as_percent_of_their_mean_size": 266.7}, "RPBE against r²SCAN+rVV10": {"on_each_member's_sign": {"agree": 2, "disagree": 0}, "on_each_pair's_order": {"agree": 0, "disagree": 0, "too_close_to_tell": 1}, "mean_difference": 1.18, "mean_absolute_difference_as_percent_of_the_mean_size": 129.0, "mean_absolute_difference_in_changes_between_members_as_percent_of_their_mean_size": 66.7}}}, {"quantity": "the adsorption energy, in eV", "methods_and_checks": ["Plane-wave PAW DFT on slabs in VASP 6.6.1, with no zero-point terms. A learned potential proposed the structures, r²SCAN+rVV10 converged them, and any other method is a single point on those. This sort of step hasn't been checked against measurements. Where 17 saddles from the same search were set against experiments, mostly for small molecules on silicon and metals, r²SCAN+rVV10's energy from the gas was off by 0.38 eV on average (70% of their mean size), and too low in 16. These checks, and any counts of repeated searches, are from calculations in our DFT code, another code. The quickest 26 of 28 steps that were searched afresh in both codes had the same sort of outcome, though in one a search found only a part of the path. Their r²SCAN+rVV10 barriers and other energies differed by a mean 0.018 eV (under 2%), and by at most 0.05 eV but for two reaction energies (0.13 and 0.28 eV), whose searches probably found different products. The other 2 weren't compared. RPBE has no dispersion term, so can put a state that dispersion binds, as it does a large adsorbed molecule, far too high. The methods' agreement is therefore also counted without it."], "members": [{"member": "AlN(10-10), with one F on each top Al and one H on each top N; site 1, Al and NH", "r²SCAN+rVV10": -1.11, "HSE06-D3(BJ)": -0.92, "rev-vdW-DF2": -0.9, "RPBE": -0.27}, {"member": "GaN(10-10), with one F on each top Ga and one H on each top N; site 1, Ga and NH", "note": "Its own record lists a doubt. Its path starts after some of the surface's atoms have changed their bonds, whose barrier wasn't calculated.", "r²SCAN+rVV10": -1.25, "HSE06-D3(BJ)": -1.05, "rev-vdW-DF2": -1.01, "RPBE": -0.35}], "agreement": {"margin": 0.03, "all methods but RPBE": {"on_each_member's_sign": {"agree": 2, "disagree": 0}, "on_each_pair's_order": {"agree": 1, "disagree": 0}}, "all methods": {"on_each_member's_sign": {"agree": 2, "disagree": 0}, "on_each_pair's_order": {"agree": 1, "disagree": 0}}, "HSE06-D3(BJ) against r²SCAN+rVV10": {"on_each_member's_sign": {"agree": 2, "disagree": 0}, "on_each_pair's_order": {"agree": 1, "disagree": 0}, "mean_difference": 0.195, "mean_absolute_difference_as_percent_of_the_mean_size": 16.5, "mean_absolute_difference_in_changes_between_members_as_percent_of_their_mean_size": 7.1}, "rev-vdW-DF2 against r²SCAN+rVV10": {"on_each_member's_sign": {"agree": 2, "disagree": 0}, "on_each_pair's_order": {"agree": 1, "disagree": 0}, "mean_difference": 0.225, "mean_absolute_difference_as_percent_of_the_mean_size": 19.1, "mean_absolute_difference_in_changes_between_members_as_percent_of_their_mean_size": 21.4}, "RPBE against r²SCAN+rVV10": {"on_each_member's_sign": {"agree": 2, "disagree": 0}, "on_each_pair's_order": {"agree": 1, "disagree": 0}, "mean_difference": 0.87, "mean_absolute_difference_as_percent_of_the_mean_size": 73.7, "mean_absolute_difference_in_changes_between_members_as_percent_of_their_mean_size": 42.9}}}, {"quantity": "the reaction energy, in eV", "methods_and_checks": ["Plane-wave PAW DFT on slabs in VASP 6.6.1, with no zero-point terms. A learned potential proposed the structures, r²SCAN+rVV10 converged them, and any other method is a single point on those. This sort of step hasn't been checked against measurements. Where 17 saddles from the same search were set against experiments, mostly for small molecules on silicon and metals, r²SCAN+rVV10's energy from the gas was off by 0.38 eV on average (70% of their mean size), and too low in 16. These checks, and any counts of repeated searches, are from calculations in our DFT code, another code. The quickest 26 of 28 steps that were searched afresh in both codes had the same sort of outcome, though in one a search found only a part of the path. Their r²SCAN+rVV10 barriers and other energies differed by a mean 0.018 eV (under 2%), and by at most 0.05 eV but for two reaction energies (0.13 and 0.28 eV), whose searches probably found different products. The other 2 weren't compared. RPBE has no dispersion term, so can put a state that dispersion binds, as it does a large adsorbed molecule, far too high. The methods' agreement is therefore also counted without it."], "members": [{"member": "AlN(10-10), with one F on each top Al and one H on each top N; site 1, Al and NH", "note": "It's to the lowest product found, which is at another bond or site than the path. The path's own is +1.19 eV in r²SCAN+rVV10.", "r²SCAN+rVV10": 0.85, "HSE06-D3(BJ)": 1.01, "rev-vdW-DF2": 0.99, "RPBE": 1.51}, {"member": "GaN(10-10), with one F on each top Ga and one H on each top N; site 1, Ga and NH", "note": "Its own record lists a doubt. Its path starts after some of the surface's atoms have changed their bonds, whose barrier wasn't calculated. It's to the lowest product found, which is at another bond or site than the path. The path's own is +1.21 eV in r²SCAN+rVV10.", "r²SCAN+rVV10": 0.71, "HSE06-D3(BJ)": 0.92, "rev-vdW-DF2": 0.89, "RPBE": 1.41}], "agreement": {"margin": 0.03, "all methods but RPBE": {"on_each_member's_sign": {"agree": 2, "disagree": 0}, "on_each_pair's_order": {"agree": 1, "disagree": 0}}, "all methods": {"on_each_member's_sign": {"agree": 2, "disagree": 0}, "on_each_pair's_order": {"agree": 1, "disagree": 0}}, "HSE06-D3(BJ) against r²SCAN+rVV10": {"on_each_member's_sign": {"agree": 2, "disagree": 0}, "on_each_pair's_order": {"agree": 1, "disagree": 0}, "mean_difference": 0.185, "mean_absolute_difference_as_percent_of_the_mean_size": 23.7, "mean_absolute_difference_in_changes_between_members_as_percent_of_their_mean_size": 35.7}, "rev-vdW-DF2 against r²SCAN+rVV10": {"on_each_member's_sign": {"agree": 2, "disagree": 0}, "on_each_pair's_order": {"agree": 1, "disagree": 0}, "mean_difference": 0.16, "mean_absolute_difference_as_percent_of_the_mean_size": 20.5, "mean_absolute_difference_in_changes_between_members_as_percent_of_their_mean_size": 28.6}, "RPBE against r²SCAN+rVV10": {"on_each_member's_sign": {"agree": 2, "disagree": 0}, "on_each_pair's_order": {"agree": 1, "disagree": 0}, "mean_difference": 0.68, "mean_absolute_difference_as_percent_of_the_mean_size": 87.2, "mean_absolute_difference_in_changes_between_members_as_percent_of_their_mean_size": 28.6}}}]}